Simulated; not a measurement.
{"formula": "C12H10Br2N2", "space_group": "P2_1/c", "property": "band gap", "method": {"name": "HSE06, without phonons or spin–orbit coupling, but for the values that name the coupling", "program": "dft", "known_error": ""}, "notes": ["Coordinates of k are in the reciprocal axes of the conventional cell."], "values": {"band_gap_eV": 3.86, "gap_type": "direct", "valence_top_at": "zone-boundary point k = (0.5, 0, 0)", "conduction_bottom_at": "zone-boundary point k = (0.5, 0, 0)", "least_direct_gap_eV": 3.86, "band_gap_with_spin_orbit_eV": 3.86}, "structure": {"cell": {"a": 11.955, "b": 4.304, "c": 10.873, "beta": 93.65}, "sites": [["C", "4e", 0.0527, 0.0183, 0.4684], ["C", "4e", 0.0568, 0.2086, 0.3647], ["C", "4e", 0.1565, 0.2676, 0.8071], ["C", "4e", 0.2376, 0.6176, 0.9588], ["C", "4e", 0.2488, 0.065, 0.3543], ["C", "4e", 0.3328, 0.6937, 0.5121], ["H", "4e", 0.0178, 0.667, 0.6682], ["H", "4e", 0.1625, 0.1206, 0.7266], ["H", "4e", 0.3044, 0.4872, 0.5579], ["H", "4e", 0.3283, 0.075, 0.3119], ["H", "4e", 0.3948, 0.6396, 0.4462], ["N", "4e", 0.1421, 0.6392, 0.0153], ["Br", "4e", 0.4189, 0.5738, 0.1454]], "relaxed_in": "r²SCAN+rVV10", "starting_structure": "a measured one from the Crystallography Open Database"}, "ground_state": {"method": "r²SCAN+rVV10", "program": "dft", "energy_above_hull_meV_per_atom": 289, "band_gap_eV": 3.13, "magnetic_order": "none"}, "notes_on_the_results": {"notes": ["Spin–orbit coupling doesn't change the gap in r²SCAN on this structure, and so is taken not to change HSE06's."]}, "run_times": {"this_property": ["HSE06 single point with band energies (52 atoms, 12 k-points, bands at 6 k-points): 36 s on 16 vCPUs (AMD EPYC).", "r²SCAN single point, 2 runs (52 atoms): 8 s (20 k-points) and 44 s (84 k-points) on 16 vCPUs.", "r²SCAN single point with band energies, 4 runs (52 atoms, 20 k-points): from 6 s (bands at 10 k-points) to 20 s (bands at 53 k-points) on 16 vCPUs, summing to 47 s.", "r²SCAN+SOC single point with band energies (52 atoms, 20 k-points, with a search for the band edges over many further k-points): 20 s on 16 vCPUs (Intel Xeon).", "Together these used 41 vCPU-minutes.", "Of these, the runs added for a study of the band edges with spin–orbit coupling (methods run: r²SCAN, r²SCAN+SOC) used 32 vCPU-minutes.", "A calculation may also rest on runs that weren't added for it."]}}